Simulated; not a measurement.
{"formula": "Cu10Mn2Sb4S13", "space_group": "I-42m", "property": "lattice thermal conductivity", "of": {"temperature_K": 300}, "method": {"name": "harmonic phonons by finite displacements in r²SCAN", "program": "Our DFT code for the forces and phonopy 4.13 for the interpolation, with our own scripts for the force constants and sums", "known_error": "In our tests of r²SCAN, 11 of 136 crystals with a measured structure had an imaginary mode, and in 7 crystals whose lowest mode was at 20i to 73i cm⁻¹, VASP's lay within 9 cm⁻¹ of it."}, "notes": ["Wavevectors q are in the reciprocal axes of the conventional cell.", "The values leave out spin–orbit coupling.", "The remaining notes are on the crystal's structure and ground state.", "r²SCAN can choose the wrong magnetic order, or give one to a crystal that really has none."], "caution": "Some of these results are doubtful; see the notes after them.", "structure": {"cell": {"a": 10.282, "c": 10.609}, "sites": [["Cu", "4d", 0, 0.5, 0.25], ["Cu", "8f", 0.2226, 0, 0], ["Cu", "8g", 0.2558, 0, 0.5], ["Mn", "4e", 0, 0, 0.2252], ["Sb", "8i", 0.228, 0.228, 0.2394], ["S", "2a", 0, 0, 0], ["S", "8i", 0.1218, 0.1218, 0.6281], ["S", "16j", 0.1125, 0.3642, 0.8836]], "relaxed_in": "r²SCAN", "starting_structure": "a calculated one from the Materials Project"}, "values": {"conductivity_W_per_m_K": null}, "ground_state": {"method": "r²SCAN", "program": "our DFT code", "energy_above_hull_meV_per_atom": 47, "magnetic_order": "antiferromagnetic"}, "notes_on_the_results": {"notes": ["No conductivity was calculated, since the Boltzmann equation needs every phonon to be real.", "There are imaginary modes at 4 of the 4 wavevectors that were calculated. The lowest calculated mode is 42i cm⁻¹ at the zone-boundary point q = (0, 0, 1). It has 93% of its kinetic energy on Mn, and moves the atoms mostly perpendicular to c. Mn moves furthest. So the crystal would distort at 0 K, unless zero-point motion prevents it. Heat can make such a structure stable, which harmonic phonons can't show.", "The remaining notes are on the crystal's structure and ground state.", "Without a U, the gap in r²SCAN of a compound with moments on an open d shell can be several times too narrow."]}, "run_times": {"this_property": ["Our DFT code, r²SCAN single point, 111 runs (spin-polarised): from 2.9 min (29 atoms, 128 k-points) to 17 min (58 atoms, 4×4×4 k-mesh) on 16 vCPUs (Intel Xeon), summing to 15 h.", "Our DFT code, PBEsol+U single point (29 atoms, 3×3×3 k-mesh, spin-polarised): 40 s on 4 vCPUs (Intel Xeon).", "Our DFT code, PBEsol+U single point, 2 runs (29 atoms, spin-polarised): 48 s (72 k-points) and 86 s (128 k-points) on 16 vCPUs (Intel Xeon).", "Our DFT code, PBEsol+U relaxation (29 atoms, 32 k-points, spin-polarised, 6 steps): 1.7 min on 16 vCPUs (Intel Xeon).", "Our DFT code, PBEsol+U single point with band energies, 2 runs (29 atoms, 72 k-points, spin-polarised): 71 s (bands at 15 k-points) and 5.8 min (bands at 46 k-points) on 16 vCPUs (Intel Xeon).", "Our DFT code, PBEsol+U DFPT permittivity and Born charges with their ground state (29 atoms, 72 k-points, further k-points of its own for the field's response, spin-polarised): 8.6 min on 16 vCPUs (Intel Xeon).", "phonopy, phonon spectrum and thermal properties from given force constants (29 atoms): 8 s on 4 vCPUs (AMD EPYC).", "phonopy, phonon density of states from given force constants (29 atoms): 4 s on 4 vCPUs (AMD EPYC).", "Together these used 242 vCPU-hours."]}}